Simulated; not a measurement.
{"formula": "TaPt9Ga2", "space_group": "P4/mmm", "property": "electric field gradients and quadrupole couplings", "method": {"name": "r²SCAN", "program": "dft", "known_error": "These runs use's own PAW data, which differ from the ground state's."}, "notes": ["The gradients are for atoms at rest. Vzz is the tensor's principal value of largest size. A coupling is the size of eQVzz/h, for the isotope's tabulated quadrupole moment Q (Stone, IAEA, INDC(NDS)-0833, 2021). A site's number counts its element's sites in the structure's order.", "Spin–orbit coupling is left out, which can move the gradients at and beside Ta and Pt. In our tests it moved some heavy elements' by next to nothing, and Bi's in Bi₂Se₃ by over half."], "caution": "Some of these results are doubtful; see the notes after them.", "structure": {"cell": {"a": 3.94, "c": 11.75}, "sites": [["Ta", "1a", 0, 0, 0], ["Pt", "1c", 0.5, 0.5, 0], ["Pt", "2e", 0, 0.5, 0.5], ["Pt", "2h", 0.5, 0.5, 0.3322], ["Pt", "4i", 0, 0.5, 0.1643], ["Ga", "2g", 0, 0, 0.3422]], "relaxed_in": "r²SCAN", "starting_structure": "a guess, made by putting other elements into another crystal's structure, and relaxing or resizing it with learned potentials"}, "values": {"sites": {"Ta": {"Vzz_1e21_V_per_m2": 0.25, "asymmetry": 0.0, "isotope": "181Ta", "quadrupole_coupling_size_MHz": 19.2, "highest_NQR_line_MHz": 4.11}, "Pt1": {"Vzz_1e21_V_per_m2": -5.43, "asymmetry": 0.0, "Vzz_axis": "along c"}, "Pt2": {"Vzz_1e21_V_per_m2": -14.2, "asymmetry": 0.02, "Vzz_axis": "at right angles to c"}, "Pt3": {"Vzz_1e21_V_per_m2": -14.2, "asymmetry": 0.0, "Vzz_axis": "along c"}, "Pt4": {"Vzz_1e21_V_per_m2": -12.5, "asymmetry": 0.1, "Vzz_axis": "at right angles to c"}, "Ga": {"Vzz_1e21_V_per_m2": 0.55, "asymmetry": 0.0, "isotope": "69Ga", "quadrupole_coupling_size_MHz": 2.28, "highest_NQR_line_MHz": 1.14}}}, "ground_state": {"method": "r²SCAN", "program": "dft", "energy_above_hull_meV_per_atom": 0, "magnetic_order": "none"}, "notes_on_the_results": {"notes": ["By Löwdin's projections in the DFT code, Pt2's d orbitals hold 8.99 electrons, and dxy + dx²−y² − (dxz + dyz)/2 − dz² is +0.03, with z along the axis of Vzz; Pt3's d orbitals hold 9.00 electrons, and dxy + dx²−y² − (dxz + dyz)/2 − dz² is +0.04, with z along the axis of Vzz; Pt4's d orbitals hold 8.95 electrons, and dxy + dx²−y² − (dxz + dyz)/2 − dz² is −0.01, with z along the axis of Vzz. These counts move charge from anions to cations, so they compare only between sites with like neighbours, and to about 0.03 electron. A positive imbalance makes Vzz more positive, but uneven p orbitals, which aren't counted, often outweigh it.", "The gradient at Pt1, Pt2, Pt3 and Pt4 is what is left of large parts that cancel.", "At Ta and Ga, a coarser mesh of k-points may change the gradient by up to a quarter, or by 0.04 × 10²¹ V/m² where it is small.", "We haven't compared a gradient at Pt1, Pt2, Pt3 and Pt4 with measurement, so the known error doesn't cover it."]}, "run_times": {"this_property": ["r²SCAN single point with electric field gradients (12 atoms, 1,014 k-points): 1.9 min on 4 vCPUs (Intel Xeon).", "r²SCAN single point with electric field gradients on a coarser k-mesh as a check (12 atoms, 486 k-points): 46 s on 4 vCPUs (Intel Xeon).", "r²SCAN single point (12 atoms, 486 k-points): 27 s on 4 vCPUs (AMD EPYC).", "Together these used 13 vCPU-minutes."]}}